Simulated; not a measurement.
{"formula": "Ca2BiHfO6", "space_group": "R3", "property": "effective masses", "method": {"name": "r²SCAN without spin–orbit coupling or phonons, as the bare bands' conductivity masses, averaged over each edge's carriers at 300 K", "program": "The DFT code and BoltzTraP2 26.3.1", "known_error": "We have no test on magnets or on bands as narrow as its electrons' and holes', whose masses depend strongly on the functional, and whose real carriers often hop as small polarons."}, "notes": ["A carrier's mass is the harmonic mean over directions.", "The distance to the next band is the least at one k-point, among the states within 0.1 eV of the edge.", "The masses are averaged over magnetic domains.", "Spin–orbit coupling on its heavy atoms can change the masses markedly.", "The moments are held in their order, which a real crystal may have lost at 300 K. Another order, even of nearly the same energy, can halve or double a heavy mass.", "The remaining notes are on the crystal's structure and ground state.", "r²SCAN can choose the wrong magnetic order, or give one to a crystal that really has none."], "caution": "Some of these results are doubtful; see the notes after them.", "structure": {"cell": {"a": 5.738, "c": 14.712}, "sites": [["Ca", "3a", 0, 0, 0], ["Ca", "3a", 0, 0, 0.4976], ["Bi", "3a", 0, 0, 0.2207], ["Hf", "3a", 0, 0, 0.7184], ["O", "9b", 0.0599, 0.7201, 0.7837], ["O", "9b", 0.0696, 0.3705, 0.2885]], "relaxed_in": "r²SCAN", "starting_structure": "a calculated one from the Alexandria database"}, "values": {"electron_mass_mₑ": 3.8, "electron_masses_by_direction_mₑ": {"in the ab plane": 3.9, "along c": 3.4}, "electron_density_of_states_mass_mₑ": 8.4, "effective_density_of_conduction_states_at_300_K_per_cm3": 6.1e+20, "distance_to_the_next_conduction_band_of_its_spin_eV": 3.77, "hole_mass_mₑ": 4.4, "hole_masses_by_direction_mₑ": {"in the ab plane": 4.9, "along c": 3.7}, "hole_density_of_states_mass_mₑ": 8.4, "effective_density_of_valence_states_at_300_K_per_cm3": 6.1e+20, "distance_to_the_next_valence_band_of_its_spin_eV": 1.52}, "ground_state": {"method": "r²SCAN", "program": "dft", "energy_above_hull_meV_per_atom": 74, "magnetic_order": "antiferromagnetic"}, "notes_on_the_results": {"notes": ["The gap of these bands, 0.38 eV, is well under HSE06's, 1.11, so their edges may be other states than the real ones, or have other shapes.", "The magnetic cell is twice as large as the crystal's primitive cell. That folds the bands, so the next band can be the same one, brought from another wavevector.", "The remaining notes are on the crystal's structure and ground state.", "In r²SCAN, a gap as narrow as this crystal's is often half the real one, or less.", "By the formula's charges, its Bi has a partly filled s shell, so in the real crystal those ions may split into two valences, and have no moments. In our tests the lowest forms of BaBiO₃, SrBiO₃ and BiO₂ had two Bi sites and no moments."]}, "run_times": {"this_property": ["r²SCAN single point with band energies, 6 runs (20 atoms, 392 k-points, spin-polarised): from 2.2 min (bands at 2 k-points) to 4.0 min (bands at 320 k-points) on 16 vCPUs (AMD EPYC), summing to 20 min.", "BoltzTraP2, band interpolation and Boltzmann transport (20 atoms, 4 bands, 615 irreducible k-points): 10 s on 4 vCPUs (AMD EPYC).", "Together these used 5.3 vCPU-hours."]}}